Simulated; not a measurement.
{"formula": "La2Au3Ga2", "space_group": "Cmcm", "property": "optical response and colour of a metal", "method": {"name": "r²SCAN", "program": "dft", "known_error": "In our tests on 21 metals, its reflectance near 633 nm missed the measured one by 4 percentage points in the median, but by 19 to 28 in copper, TiN and AuAl₂, and in an earlier test by 38 in VN."}, "notes": ["The spectrum is that of independent particles, without local fields or spin–orbit coupling. The free electrons' damping isn't calculated, but taken as 0.1 eV. The transitions between bands are smeared by 0.1 eV, and their lifetimes, which would smooth peaks and dips, are left out.", "A reflectance is a flat surface's at normal incidence, and the colour is that of its mirror reflection in daylight. They and ε are means over polarisations. The film is free-standing and has that mean ε, and the sunlight is AM1.5G. The sphere is far smaller than the wavelength, and a value for a range is a mean over photon energy.", "r²SCAN puts the filled d bands of Au too high, so any transitions from them begin too low, in a true metal by some tenths of an eV. r²SCAN misplaces the f levels of La, so the transitions from or to them are unreliable.", "The lowest plasmon is taken as the first energy at which ε₁ rises through zero with an ε₂ under 2, or under 5 if that zero is sharp. The strongest peak of energy loss can lie far higher. Over 8 eV ε₁ often grazes zero, so the plasmon can be many eV wide, and another zero could have counted. Its energy hasn't been tested against measurement."], "values": {"unscreened_plasma_energy_of_free_electrons_eV": 3.25, "least_unscreened_plasma_energy_over_polarisations_eV": 2.84, "polarisation_of_plasmon_and_onset": "along a", "lowest_plasmon_eV": 12.79, "interband_onset_eV": null, "reflectance_percent": {"450 nm": 50, "550 nm": 55, "633 nm": 56, "650 nm": 56}, "permittivity_at_633_nm": {"ε1": -3.3, "ε2": 20}, "interband_ε2": {"0.5 eV": 73, "0.75 eV": 52, "1 eV": 37, "1.25 eV": 26, "1.5 eV": 24, "2 eV": 19, "3 eV": 10, "5 eV": 7.3}, "plasmonic_quality_−ε1/ε2_at_633_nm": 0.17, "colour_CIELAB": {"L*": 79, "a*": -2, "b*": 5, "C*": 5}, "sunlight_absorbed_by_an_opaque_piece_percent": 41, "daylight_through_a_10_nm_film_percent": 26, "width_of_hyperbolic_range_eV": 0.0, "absorption_of_a_small_sphere_in_water_um2_per_um3": {"400 to 700 nm": 19, "700 to 1350 nm": 5.8}, "mean_interband_ε2_from_800_to_2500_nm": 40}, "structure": {"cell": {"a": 4.324, "b": 20.191, "c": 7.29}, "sites": [["La", "4c", 0, 0.0587, 0.25], ["La", "4c", 0, 0.8417, 0.25], ["Au", "4c", 0, 0.2219, 0.25], ["Au", "8f", 0, 0.4355, 0.0557], ["Ga", "8f", 0, 0.3094, 0.5594]], "relaxed_in": "r²SCAN", "starting_structure": "a calculated one from the Alexandria database"}, "ground_state": {"method": "r²SCAN", "program": "dft", "energy_above_hull_meV_per_atom": 59, "magnetic_order": "none"}, "notes_on_the_results": {"notes": ["The free electrons' plasma energy is 3.25 eV (3.9 along a, 2.9 along b and 2.8 along c). The plasmon is given for light polarised along a, where the crystal conducts best. That polarisation's ε₁ first rises through zero at 1.69 eV, but with an ε₂ of 14 that is too damped to count as a plasmon. The lowest zero that is sharp, or has little loss, is the plasmon at 12.79 eV.", "For light polarised along a, the ε₂ of the transitions between bands is already over 1 at 0.3 eV, the lowest energy that is looked at, so no onset is given. A clear window, in which it stays under 1 just above the plasmon, is looked for only where the plasmon lies under 5 eV.", "At 633 nm, by axis, ε is 0.83 + 16i along a, −8.1 + 22i along b and −2.8 + 20i along c. Depending on the polarisation, it reflects 50% along a, 63% along b and 57% along c, a contrast of 13 points.", "The absorption of a small sphere of it in water has no strong, clear peak between 0.5 and 5 eV, but rises to 70 μm² per μm³ by 5 eV. The sphere's plasmon needs ε₁ near −3.5 and a small ε₂.", "From 2.88 eV to 4.25 eV, ε₁ is negative for one polarisation and positive for another, and that is the widest of several such stretches. But to count as hyperbolic it has to be larger in size than ε₂ in both, and no such range is 0.05 eV wide. Within that stretch it comes nearest at 3.19 eV, where ε is 2.1 + 10i along a, −2.9 + 8.4i along b and −0.67 + 14i along c."]}, "run_times": {"this_property": ["r²SCAN single point with independent-particle optics (14 atoms, 200 k-points, 100-point k-mesh for the optics, 245 bands, k·p interpolation between the k-points): 7.0 min on 4 vCPUs (Intel Xeon)."]}}